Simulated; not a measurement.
{"formula": "MgCoNiAl", "space_group": "F-43m", "property": "optical response and colour of a metal", "method": {"name": "r²SCAN", "program": "dft", "known_error": "In our tests on 21 metals, its reflectance near 633 nm missed the measured one by 4 percentage points in the median, but by 19 to 28 in copper, TiN and AuAl₂, and in an earlier test by 38 in VN."}, "notes": ["The spectrum is that of independent particles, without local fields or spin–orbit coupling. The free electrons' damping isn't calculated, but taken as 0.1 eV. The transitions between bands are smeared by 0.1 eV, and their lifetimes, which would smooth peaks and dips, are left out.", "A reflectance is a flat surface's at normal incidence, and the colour is that of its mirror reflection in daylight. They and ε are means over polarisations. The film is free-standing and has that mean ε, and the sunlight is AM1.5G. The sphere is far smaller than the wavelength, and a value for a range is a mean over photon energy.", "These are the figures of the magnetic order that is given, and can change much with that order. The plasma energy and colour can be far off if the moments are false. Its magnetic order, with its orbitals, has less symmetry than the structure, and so adds to any difference between polarisations. Domains, or warmth, would average that part out.", "The lowest plasmon is taken as the first energy at which ε₁ rises through zero with an ε₂ under 2, or under 5 if that zero is sharp. The strongest peak of energy loss can lie far higher. Over 8 eV ε₁ often grazes zero, so the plasmon can be many eV wide, and another zero could have counted. Its energy hasn't been tested against measurement.", "The remaining notes are on the crystal's structure and ground state.", "r²SCAN puts the magnetic metals Cr, Fe and Co too low in energy beside many of their compounds, so one that has been made can seem unstable, most of all where that element is among its competing phases.", "r²SCAN can give a metal moments that are too large, or that the real one lacks, and can choose the wrong order."], "values": {"unscreened_plasma_energy_of_free_electrons_eV": 4.39, "polarisation_of_plasmon_and_onset": "in the direction in which the crystal conducts best", "lowest_plasmon_eV": 16.28, "interband_onset_eV": null, "reflectance_percent": {"450 nm": 43, "550 nm": 55, "633 nm": 62, "650 nm": 62}, "permittivity_at_633_nm": {"ε1": -7.7, "ε2": 18}, "interband_ε2": {"0.5 eV": 40, "0.75 eV": 24, "1 eV": 23, "1.25 eV": 29, "1.5 eV": 28, "2 eV": 16, "3 eV": 9.7, "5 eV": 8.2}, "plasmonic_quality_−ε1/ε2_at_633_nm": 0.43, "colour_CIELAB": {"L*": 79, "a*": 1, "b*": 12, "C*": 12}, "sunlight_absorbed_by_an_opaque_piece_percent": 42, "daylight_through_a_10_nm_film_percent": 31, "width_of_hyperbolic_range_eV": null, "absorption_of_a_small_sphere_in_water_um2_per_um3": {"400 to 700 nm": 21, "700 to 1350 nm": 5.1}, "mean_interband_ε2_from_800_to_2500_nm": 27}, "structure": {"cell": {"a": 5.854}, "sites": [["Mg", "4a", 0, 0, 0], ["Co", "4c", 0.25, 0.25, 0.25], ["Ni", "4d", 0.75, 0.75, 0.75], ["Al", "4b", 0.5, 0.5, 0.5]], "relaxed_in": "r²SCAN", "starting_structure": "a calculated one from the Open Quantum Materials Database"}, "ground_state": {"method": "r²SCAN", "program": "dft", "energy_above_hull_meV_per_atom": 83, "magnetic_order": "antiferromagnetic"}, "notes_on_the_results": {"notes": ["The free electrons' plasma energy is 4.39 eV (4.8 along a, 4.8 along b and 3.5 along c). The plasmon is given for light polarised in the direction in which the crystal conducts best. That polarisation's ε₁ first rises through zero at 1.03 eV, but with an ε₂ of 24 that is too damped to count as a plasmon. The lowest zero that is sharp, or has little loss, is the plasmon at 16.28 eV.", "Up to 8 eV, the mean ε₂ of the transitions between bands has local peaks of 31 at 1.4 eV and 11 at 4.6 eV. For light polarised in the direction in which the crystal conducts best, the ε₂ of the transitions between bands is already over 1 at 0.3 eV, the lowest energy that is looked at, so no onset is given. A clear window, in which it stays under 1 just above the plasmon, is looked for only where the plasmon lies under 5 eV.", "The absorption of a small sphere of it in water has no strong, clear peak between 0.5 and 5 eV, but rises to 65 μm² per μm³ by 5 eV. The sphere's plasmon needs ε₁ near −3.5 and a small ε₂.", "From 2.63 eV to 3.29 eV, ε₁ is negative for one polarisation and positive for another, and that is the widest of several such stretches. But to count as hyperbolic it has to be larger in size than ε₂ in both, and no such range is 0.05 eV wide. Within that stretch it comes nearest at 2.84 eV, where ε is −2.5 + 9.3i along c and 1.5 + 10i along b.", "The order of its spins splits polarisations that the structure makes alike, so its contrast between polarisations and any hyperbolic range may owe something to that order, and aren't given as values."]}, "run_times": {"this_property": ["r²SCAN single point with independent-particle optics (8 atoms, 2,048 k-points, 103 bands, k·p interpolation between the k-points, spin-polarised): 3.0 min on 16 vCPUs (Intel Xeon)."]}}